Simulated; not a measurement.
{"formula": "Sc2SeSBr2", "space_group": "Pmm2", "property": "effective masses", "method": {"name": "r²SCAN+rVV10 without spin–orbit coupling or phonons, as the bare bands' conductivity masses, averaged over each edge's carriers at 300 K", "program": "The DFT code and BoltzTraP2 26.3.1", "known_error": "In our tests against HSE06 with spin–orbit coupling, r²SCAN's mean masses were 8% off for the electrons of 12 semiconductors and 13% off for the holes of nine, which were mostly too light."}, "notes": ["The layers lie in the ab plane.", "A carrier's mass is the harmonic mean over directions.", "The distance to the next band is the least at one k-point, among the states within 0.1 eV of the edge.", "Coordinates of k are in the reciprocal axes of the conventional cell.", "The remaining notes are on the crystal's structure and ground state.", "The gap in r²SCAN+rVV10 is typically 20 to 30% too narrow, by our tests."], "values": {"electron_mass_mₑ": 1.5, "electron_masses_by_direction_mₑ": {"along b": 1.1, "along a": 1.4, "along c": 2.6}, "electron_mass_within_layers_mₑ": 1.2, "electron_density_of_states_mass_mₑ": 1.5, "effective_density_of_conduction_states_at_300_K_per_cm3": 4.7e+19, "conduction_bottom_at": "zone-boundary point k = (0.5, 0, 0)", "distance_to_the_next_conduction_band_eV": 0.09, "hole_mass_mₑ": 0.64, "hole_masses_by_direction_mₑ": {"along a": 0.32, "along b": 0.67, "along c": 11}, "hole_mass_within_layers_mₑ": 0.43, "hole_density_of_states_mass_mₑ": 1.1, "effective_density_of_valence_states_at_300_K_per_cm3": 2.8e+19, "valence_top_at": "Γ", "distance_to_the_next_valence_band_eV": 0.11}, "structure": {"cell": {"a": 3.784, "b": 5.242, "c": 7.845}, "sites": [["Sc", "1a", 0, 0, 0], ["Sc", "1d", 0.5, 0.5, 0.261], ["Se", "1b", 0, 0.5, 0.0186], ["S", "1c", 0.5, 0, 0.2235], ["Br", "1b", 0, 0.5, 0.4959], ["Br", "1c", 0.5, 0, 0.7607]], "relaxed_in": "r²SCAN+rVV10", "starting_structure": "a calculated one from the Open Quantum Materials Database"}, "ground_state": {"method": "r²SCAN+rVV10", "program": "dft", "energy_above_hull_meV_per_atom": 11, "magnetic_order": "none"}, "run_times": {"this_property": ["r²SCAN+rVV10 single point with band energies (6 atoms, 60 k-points, bands at 69 k-points): 15 s on 4 vCPUs (Intel Xeon).", "r²SCAN+rVV10 single point with band energies, 5 runs (6 atoms, 60 k-points): from 6 s (bands at 250 k-points) to 12 s (bands at 320 k-points) on 16 vCPUs (Intel Xeon), summing to 48 s.", "BoltzTraP2, band interpolation and Boltzmann transport (6 atoms, 5 bands, 803 irreducible k-points): 25 s on 4 vCPUs (AMD EPYC).", "Together these used 15 vCPU-minutes."]}}